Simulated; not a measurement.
{"material": "amorphous Si₉₅Ba₅ oxide", "nominal_atomic_percent": {"Ba": 1.69, "O": 66.1, "Si": 32.2}, "how_its_cells_were_made": "The learned potential PET-MAD-S 1.6 cooled 6 melts of about 100 atoms (starting temperature 4300 to 4500 K) at 96 to 99 K/ps, with its pressure corrected to DFT's, to 45% of their starting temperature, and then to 300 K in a few ps. VASP, in r²SCAN+rVV10 without spin, then relaxed each glass's atoms and volume at 0 K. Springs kept the hot anions from pairing. So fast a quench leaves more disorder than a real glass has, and the composition may really crystallise or unmix.", "cell": "Number 3 of 6. One cell's values scatter about the glass's.", "atoms_in_the_cell": {"Ba": 2, "O": 66, "Si": 32}, "structure": {"method": "A learned potential's quench, last relaxed in r²SCAN+rVV10 by our DFT code.", "cubic_cell_side_angstrom": 11.293, "positions_angstrom": {"Ba": [[8.97, 6.99, 3.95], [5.25, 4.19, 6.23]], "O": [[9.68, 4.21, 2.94], [11.26, 7.53, 3.28], [4.2, 4.99, 4.26], [4.26, 11.04, 3.35], [7.6, 5.41, 5.71], [2.91, 10.98, 1.01], [7.54, 9.77, 7.43], [7.93, 2.48, 1.78], [0.67, 4.21, 7.28], [5.55, 6.72, 1.08], [2.02, 9.84, 3.32], [1.66, 8.29, 1.25], [6.03, 1.59, 3.25], [3.98, 3.81, 9.29], [6.21, 0.12, 5.92], [10.63, 3.14, 9.3], [8.61, 0.74, 3.57], [7.64, 5.12, 1.69], [10.25, 2.52, 4.85], [1.6, 0.16, 5.48], [8.02, 5.61, 8.34], [1.22, 5.79, 1.73], [5.3, 7.33, 3.62], [3.45, 8.52, 10.53], [5.85, 4.53, 11.06], [10.82, 10.55, 4.36], [10.96, 1.77, 7.21], [10.14, 10.43, 9.44], [2.67, 7.11, 3.4], [7.33, 11.19, 1.5], [3.48, 1.31, 10.27], [3.8, 7.1, 5.74], [1.02, 0.31, 10.52], [7.45, 10.14, 9.87], [3.63, 10.78, 6.92], [9.13, 9.61, 2.69], [6.94, 8.62, 1.97], [8.98, 9.27, 0.28], [4.27, 8.96, 1.86], [8.37, 9.95, 5.09], [3.3, 4.89, 0.28], [0.78, 4.25, 10.99], [8.67, 0.87, 6.41], [1.17, 10.7, 8.05], [5.52, 8.64, 8.84], [4.61, 6.29, 9.6], [7.65, 6.48, 10.78], [3.09, 7.76, 8.1], [8.92, 3.48, 6.93], [1.67, 6.62, 10.53], [9.53, 3.78, 0.32], [0.89, 9.03, 10.1], [11.28, 4.96, 4.83], [3.37, 2.19, 3.13], [10.08, 5.7, 9.96], [0.91, 3.35, 3.08], [10.01, 5.97, 6.76], [1.92, 2.11, 0.94], [5.61, 11.29, 8.31], [1.03, 0.86, 3.01], [9.04, 8.01, 9.24], [1.89, 9.0, 6.16], [4.37, 1.95, 7.73], [4.43, 1.55, 5.41], [1.32, 6.55, 6.5], [1.87, 2.36, 8.57]], "Si": [[2.54, 7.6, 6.6], [4.41, 4.89, 10.4], [4.19, 7.82, 9.27], [8.93, 9.47, 9.97], [8.7, 6.46, 9.55], [0.21, 5.44, 6.36], [6.43, 9.97, 8.62], [3.32, 10.17, 2.36], [1.06, 10.94, 4.05], [0.48, 10.46, 9.49], [6.67, 5.71, 0.51], [10.57, 4.24, 10.47], [1.92, 8.16, 10.96], [2.33, 0.84, 0.03], [7.41, 1.16, 2.53], [8.03, 9.71, 1.51], [8.71, 3.87, 1.68], [1.86, 2.16, 2.56], [8.6, 5.11, 6.89], [0.42, 2.86, 8.12], [7.68, 10.86, 6.25], [3.95, 6.54, 4.19], [9.65, 2.15, 6.33], [4.53, 1.27, 3.82], [2.07, 10.51, 6.71], [3.43, 2.3, 8.98], [4.86, 0.58, 6.85], [10.88, 3.69, 3.92], [1.75, 5.38, 0.28], [5.47, 7.94, 2.15], [1.3, 7.24, 2.52], [9.29, 10.61, 3.93]]}}, "density": {"method": "The volume that VASP's r²SCAN+rVV10 gave after the learned potential's quench.", "known_error": "It was 4% from the measured density (root mean square) in 45 oxide glasses and dense films.", "g_per_cm3": 2.57}, "thermal_conductivity": {"method": "Calculated by the harmonic theory of Allen and Feldman, in r²SCAN+rVV10 without spin, by our plane-wave PAW DFT code. That relaxed the cell's atoms again at its volume, to 0.003 eV/Å, and found its force constants by perturbation theory, at 500 eV and Γ. They were interpolated to 4×4×4 wavevectors, with the long-ranged forces of the Born charges. A mode's diffusivity sums its couplings to the others by the heat flux, and we gave that sum's delta function a Gaussian's standard deviation of 1.5 meV, which is four spacings of the lower half of the modes. The modes have Bose–Einstein statistics, and the structure is frozen at every temperature. Anharmonicity, the long free paths of sound waves, any electrons' heat and a film's interfaces are left out.", "known_error": "It usually reads low, and it failed its check on films. For about 55 bulk oxide glasses at room temperature, it gave a median 0.8 of the measured value, and 0.65 to 1.1 for eight in ten. About a quarter of those were measured as diffusivities, which we multiplied by our own heat capacities. For 19 oxide and nitride films the median was 0.8 too, but that range was 0.5 to 1.6, and it predicted the changes between one laboratory's films no better than assuming none. In–Zn and In–Ga–Zn oxides read 0.45 to 0.75, and no oxide of Hf or Zr could be checked. Other temperatures are nearly unchecked, and the cold values can be much lower still, as Si₃N₄'s was at 100 K.", "at_300_k_w_per_m_k": 1.01, "along_x_y_and_z_at_300_k_w_per_m_k": [1.09, 0.83, 1.11], "by_temperature_w_per_m_k": {"100 K": 0.507, "150 K": 0.701, "200 K": 0.836, "250 K": 0.934, "300 K": 1.01, "400 K": 1.11, "500 K": 1.18, "600 K": 1.22}}, "dielectric_response": {"method": "Perturbation theory in r²SCAN+rVV10 by our DFT code, on a shifted 2×2×2 mesh, with the ions' part from the harmonic modes at Γ. One soft mode can dominate that part in a cell.", "known_error": "These weren't themselves checked against measurements. In 356 oxide cells both constants were a median 2% above those of a method in VASP, whose static constant erred by about 25% against measured oxides. That one was 1.6 to 1.8 times too high for five of nine films with much La or Zr, and only 0.4 to 0.6 of the four highest measured constants, those of Nb₂O₅, SrTa₂O₆, LaLuO₃ and a bismuth borate.", "electronic_dielectric_constant": 2.29, "static_dielectric_constant": 5.19, "mean_born_charges_e": {"Ba": 2.55, "O": -1.66, "Si": 3.27}}, "run_times": ["r²SCAN+rVV10 relaxation, perturbation theory with a field and Allen–Feldman sums in our DFT code (100 atoms): 455 s on 16 vCPUs (AMD EPYC)."]}